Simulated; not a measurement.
{"series": "Zr adatoms at steps of Mg", "what_changes": "the step", "about": "These values are gathered from the members' own records, and the series may have further members that aren't given here. A pair of members is compared in the methods that have both. The methods disagree on it if two put it in opposite orders, each by more than any stated margin, and it's otherwise too close to tell if one is within that margin. Signs are counted likewise. A percentage is null where the mean size is within the margin. Agreement between methods doesn't show that they're right.", "quantities": [{"quantity": "barrier for hopping along the step's foot, in eV", "methods_and_checks": ["Plane-wave PAW in the DFT code. Sites and paths were searched on a learned potential that was corrected to each member's first method, and were converged in every semilocal one, while any hybrid's values are single points. The steps lie only four to six rows apart, and wider terraces weren't tried. That, the slab's thinness and its k-mesh can each move a small value by a large part of itself. A barrier for hopping is the highest saddle on the lowest route that was found from the adatom's lowest site to a copy of it, less that site's energy. Against 5 measured barriers along steps, r²SCAN+rVV10's median error is 35% (0.27 eV), and against 10 measured Ehrlich–Schwoebel barriers it is 0.15 eV (120% of their mean size), with 0.68 eV the worst. PBEsol's are 39% and 136%, and RPBE's 30% and 98%. Always guessing the median measured value would err by 18% and 0.05 eV (44%), so both miss our marks. It was noticed afterwards that one measured descent probably counts from a trap at the step's brink. Counted so, r²SCAN+rVV10's median error falls to 0.10 eV (85%), which still misses. Real steps have kinks, at which descent can be easier."], "members": [{"member": "a B step (with a triangular microfacet) of Mg(0001)", "note": "Its own record lists a doubt, and the adatom is only metastable on the surface.", "r²SCAN+rVV10": 0.072, "PBEsol": 0.026, "RPBE": 0.067}, {"member": "an A step (with a square microfacet) of Mg(0001)", "note": "Its own record lists a doubt, and the adatom is only metastable on the surface.", "r²SCAN+rVV10": 0.258, "RPBE": 0.262}], "agreement": {"margin": 0.02, "all methods": {"on_each_member's_sign": {"agree": 2, "disagree": 0}, "on_each_pair's_order": {"agree": 1, "disagree": 0}}, "RPBE against r²SCAN+rVV10": {"on_each_member's_sign": {"agree": 2, "disagree": 0}, "on_each_pair's_order": {"agree": 1, "disagree": 0}, "mean_difference": -0.0005, "mean_absolute_difference_as_percent_of_the_mean_size": 2.7, "mean_absolute_difference_in_changes_between_members_as_percent_of_their_mean_size": 4.8}}}, {"quantity": "Ehrlich–Schwoebel barrier, by a hop, in eV", "methods_and_checks": ["Plane-wave PAW in the DFT code. Sites and paths were searched on a learned potential that was corrected to each member's first method, and were converged in every semilocal one, while any hybrid's values are single points. The steps lie only four to six rows apart, and wider terraces weren't tried. That, the slab's thinness and its k-mesh can each move a small value by a large part of itself. An Ehrlich–Schwoebel barrier is the descent's saddle less that of the terrace's hop. Against 5 measured barriers along steps, r²SCAN+rVV10's median error is 35% (0.27 eV), and against 10 measured Ehrlich–Schwoebel barriers it is 0.15 eV (120% of their mean size), with 0.68 eV the worst. PBEsol's are 39% and 136%, and RPBE's 30% and 98%. Always guessing the median measured value would err by 18% and 0.05 eV (44%), so both miss our marks. It was noticed afterwards that one measured descent probably counts from a trap at the step's brink. Counted so, r²SCAN+rVV10's median error falls to 0.10 eV (85%), which still misses. Real steps have kinks, at which descent can be easier."], "members": [{"member": "a B step (with a triangular microfacet) of Mg(0001)", "note": "Its own record lists a doubt, and the adatom is only metastable on the surface.", "r²SCAN+rVV10": 0.751}, {"member": "an A step (with a square microfacet) of Mg(0001)", "note": "Its own record lists a doubt, and the adatom is only metastable on the surface.", "r²SCAN+rVV10": 0.718, "PBEsol": 0.782, "RPBE": 0.68}]}, {"quantity": "Ehrlich–Schwoebel barrier, by exchange, in eV", "methods_and_checks": ["Plane-wave PAW in the DFT code. Sites and paths were searched on a learned potential that was corrected to each member's first method, and were converged in every semilocal one, while any hybrid's values are single points. The steps lie only four to six rows apart, and wider terraces weren't tried. That, the slab's thinness and its k-mesh can each move a small value by a large part of itself. An Ehrlich–Schwoebel barrier is the descent's saddle less that of the terrace's hop. Against 5 measured barriers along steps, r²SCAN+rVV10's median error is 35% (0.27 eV), and against 10 measured Ehrlich–Schwoebel barriers it is 0.15 eV (120% of their mean size), with 0.68 eV the worst. PBEsol's are 39% and 136%, and RPBE's 30% and 98%. Always guessing the median measured value would err by 18% and 0.05 eV (44%), so both miss our marks. It was noticed afterwards that one measured descent probably counts from a trap at the step's brink. Counted so, r²SCAN+rVV10's median error falls to 0.10 eV (85%), which still misses. Real steps have kinks, at which descent can be easier."], "members": [{"member": "a B step (with a triangular microfacet) of Mg(0001)", "note": "Its own record lists a doubt, and the adatom is only metastable on the surface.", "r²SCAN+rVV10": -0.09}, {"member": "an A step (with a square microfacet) of Mg(0001)", "note": "Its own record lists a doubt, and the adatom is only metastable on the surface.", "r²SCAN+rVV10": -0.081, "PBEsol": -0.122, "RPBE": -0.105}]}, {"quantity": "energy at the step's foot, from the terrace, in eV", "methods_and_checks": ["Plane-wave PAW in the DFT code. Sites and paths were searched on a learned potential that was corrected to each member's first method, and were converged in every semilocal one, while any hybrid's values are single points. The steps lie only four to six rows apart, and wider terraces weren't tried. That, the slab's thinness and its k-mesh can each move a small value by a large part of itself. It is negative where the step's foot binds the adatom more strongly than the terrace does. It wasn't checked against measurements."], "members": [{"member": "a B step (with a triangular microfacet) of Mg(0001)", "note": "Its own record lists a doubt, and the adatom is only metastable on the surface.", "r²SCAN+rVV10": -0.992}, {"member": "an A step (with a square microfacet) of Mg(0001)", "note": "Its own record lists a doubt, and the adatom is only metastable on the surface.", "r²SCAN+rVV10": -0.891, "PBEsol": -0.914, "RPBE": -0.848}]}, {"quantity": "adsorption energy at the step's foot, in eV", "methods_and_checks": ["Plane-wave PAW in the DFT code. Sites and paths were searched on a learned potential that was corrected to each member's first method, and were converged in every semilocal one, while any hybrid's values are single points. The steps lie only four to six rows apart, and wider terraces weren't tried. That, the slab's thinness and its k-mesh can each move a small value by a large part of itself. An adsorption energy is from the clean slab and the free atom, and is negative where the atom binds. Against 26 measured adsorption energies of metal atoms, nearly all on metals, r²SCAN+rVV10's median error is 26% (0.53 eV; always guessing the measured median gives 15%), and it binds too strongly in 21. That misses our mark of 10%."], "members": [{"member": "a B step (with a triangular microfacet) of Mg(0001)", "note": "Its own record lists a doubt, and the adatom is only metastable on the surface.", "r²SCAN+rVV10": -3.558, "PBEsol": -4.185, "RPBE": -3.364}, {"member": "an A step (with a square microfacet) of Mg(0001)", "note": "Its own record lists a doubt, and the adatom is only metastable on the surface.", "r²SCAN+rVV10": -3.542, "PBEsol": -4.152, "RPBE": -3.354}], "agreement": {"margin": 0.02, "all methods": {"on_each_member's_sign": {"agree": 2, "disagree": 0}, "on_each_pair's_order": {"agree": 0, "disagree": 0, "too_close_to_tell": 1}}, "PBEsol against r²SCAN+rVV10": {"on_each_member's_sign": {"agree": 2, "disagree": 0}, "on_each_pair's_order": {"agree": 0, "disagree": 0, "too_close_to_tell": 1}, "mean_difference": -0.619, "mean_absolute_difference_as_percent_of_the_mean_size": 17.4, "mean_absolute_difference_in_changes_between_members_as_percent_of_their_mean_size": null}, "RPBE against r²SCAN+rVV10": {"on_each_member's_sign": {"agree": 2, "disagree": 0}, "on_each_pair's_order": {"agree": 0, "disagree": 0, "too_close_to_tell": 1}, "mean_difference": 0.191, "mean_absolute_difference_as_percent_of_the_mean_size": 5.4, "mean_absolute_difference_in_changes_between_members_as_percent_of_their_mean_size": null}}}]}